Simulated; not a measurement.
{"formula": "TeS2", "space_group": "Pbcn", "property": "effective masses", "method": {"name": "r²SCAN+rVV10 without spin–orbit coupling or phonons, as the bare bands' conductivity masses, averaged over each edge's carriers at 300 K", "program": "The DFT code and BoltzTraP2 26.3.1", "known_error": "In our tests against HSE06 with spin–orbit coupling, r²SCAN's mean masses were 8% off for the electrons of 12 semiconductors and 13% off for the holes of nine, which were mostly too light."}, "notes": ["A carrier's mass is the harmonic mean over directions.", "The distance to the next band is the least at one k-point, among the states within 0.1 eV of the edge.", "Spin–orbit coupling on its heavy atoms can change the masses markedly.", "The remaining notes are on the crystal's structure and ground state.", "The gap in r²SCAN+rVV10 is typically 20 to 30% too narrow, by our tests."], "caution": "The crystal's structure or ground state is in some doubt; see the notes after the results.", "structure": {"cell": {"a": 6.554, "b": 7.991, "c": 6.546}, "sites": [["Te", "4c", 0, 0.1032, 0.25], ["S", "8d", 0.237, 0.0727, 0.5762]], "relaxed_in": "r²SCAN+rVV10", "starting_structure": "a calculated one from the Open Quantum Materials Database"}, "values": {"electron_mass_mₑ": 0.4, "electron_masses_by_direction_mₑ": {"along c": 0.31, "along b": 0.4, "along a": 0.59}, "electron_density_of_states_mass_mₑ": 0.39, "effective_density_of_conduction_states_at_300_K_per_cm3": 6.1e+18, "conduction_bottom_at": "Γ", "distance_to_the_next_conduction_band_eV": 0.46, "hole_mass_mₑ": 0.73, "hole_masses_by_direction_mₑ": {"along c": 0.49, "along a": 0.78, "along b": 1.3}, "hole_density_of_states_mass_mₑ": 0.84, "effective_density_of_valence_states_at_300_K_per_cm3": 1.9e+19, "valence_top_at": "Γ", "distance_to_the_next_valence_band_eV": 0.0}, "ground_state": {"method": "r²SCAN+rVV10", "program": "dft", "energy_above_hull_meV_per_atom": 83, "magnetic_order": "none"}, "notes_on_the_results": {"notes": ["The remaining notes are on the crystal's structure and ground state.", "Another structure of this formula, one built by analogy with a form of TeSe₂, in space group C2, lies 30 meV per atom below the crystal."]}, "run_times": {"this_property": ["r²SCAN+rVV10 single point with band energies, 6 runs (12 atoms, 36 k-points): from 7 s (bands at 36 k-points) to 16 s (bands at 320 k-points) on 16 vCPUs (AMD EPYC), summing to 77 s.", "BoltzTraP2, band interpolation and Boltzmann transport (12 atoms, 7 bands, 690 irreducible k-points): 14 s on 4 vCPUs (AMD EPYC).", "Together these used 21 vCPU-minutes."]}}